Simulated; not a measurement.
{"material": "amorphous Si₂N₂O", "defect": "interstitial K", "method": "These results are calculated by density functional theory, in the hybrid HSE06 unless a key names another functional. The film is modelled by 6 periodic cells, with no surface, which were chosen from 32 for a low energy, a wide gap and few dangling bonds. First the learned potential PET-MAD-S 1.6 quenched 1 from the melt at about 60 K/ps, with springs to keep hot anions from pairing; learned NEP potentials quenched 5 from the melt at about 4 K/ps and a chosen density, with springs against gas molecules, and the learned PET-MAD-S 1.6 annealed those. r²SCAN then aged each by keeping whichever of over 100 local disturbances lowered it, and r²SCAN+rVV10 relaxed it to zero stress. Plain r²SCAN then relaxed its atoms once more. Each site is a random hollow of a cell. The film only relaxes about the defect, and isn't melted or annealed with it, so an impurity that was there during growth may be bonded otherwise. The search can move the defect by a bond or more, and to another place at each charge. Our plane-wave PAW DFT code relaxed each charge at fixed volume and spin, first in r²SCAN (500 eV) from distorted starts and from the neighbouring charges' structures, and then in HSE06 (450 eV) from the best of those, at the k-point (¼, ¼, ¼), with Γ too for the band edges. Spin–orbit coupling and zero-point motion are left out. Charged cells have Kumagai and Oba's correction, and vertical levels that of Gake et al., both in our own code, with the film's dielectric constants from perturbation theory in r²SCAN, at Γ in one to three of its cells.", "known_error": "In our tests, mostly on vacancies, H and main-group guests in oxides and nitrides, a site's thermodynamic level in HSE06 moved by 0.05 eV in VASP at the same structures (root mean square), by 0.2 in a cell four times as large, and by 0.2 with 60% more starts, which moved a mean of six sites by 0.1. Most hardly moved, and a few by 1 eV or more. Those starts moved HSE06's vertical levels by 0.4 eV, and formation energies in both HSE06 and r²SCAN by 0.2, apart from two sites in Si₃N₄. Where we compared them, HSE06's gaps of such cells lay from about 1.5 eV under measured ones (SiO₂ and AlN) to about 1 over (Nb₂O₅), so whether a level near an edge is in a real film's gap isn't settled.", "check_against_measurements": "We found no measured level of an identified defect in an amorphous nitride. In HSE06, eleven vertical levels in amorphous oxides were 0.9 eV from measured absorption, photoemission and detrapping energies (root mean square), which misses our bar of 0.6, though an absorption also has the attraction that these leave out. The error in a change was 1.2 eV, against 2.1 for predicting none. HSE06's thermodynamic levels in two silicate glasses failed against redox potentials in melts: under 80% of pairs were in order, and changes were worse than predicting none. A melt compensates each charge and these cells don't, and the errors follow the defect's charge, by about 1 eV for each unit.", "definitions": "A level is the Fermi level at which two relaxed charges are equal in energy, whatever barrier lies between them. A vertical level keeps the atoms of its first charge, and has no attraction between electron and hole. Each method's edges are its own highest filled and lowest empty levels of the same cell with nothing added. They can be tail states, and they and the film's own traps can lie on the miscoordinated atoms that a fast quench leaves. U is the level at which a charge gains an electron less that at which it loses one. It is given only at sites where every carrier is on or beside the defect, and the spin on the K changes in both steps with no bond between anions made or broken, so its mean needn't be the difference of the mean levels. A carrier counts as spread if under about half of it lies in a sphere of 15 atoms' volume. So small a cell can't hold a shallow, hydrogen-like state. A state with no unpaired electron is spin-restricted. Each method has its own state of each charge, which is the lowest that it found, except that one with a spread carrier has to be 0.7 eV lower to count, and one with a carrier trapped elsewhere 0.5 eV. Charges that weren't tried can be lower, as the film itself can trap further carriers. A bond is any contact within 0.45 Å of the covalent radii's sum that no third atom bridges at over 80°. Formation energies have the Fermi level at the method's own valence edge, and exchange atoms with bcc K. They leave out what the glass itself gained, where undoing the defect shows a gain. If the K held all the change, its formal valence would be the charge. An atom's spin or share is that in its Voronoi cell.", "charges_tried": ["+1", "0"], "site": "5 of 6", "place_angstrom": [2.42, 3.51, 5.56], "the_host_cells_atoms_by_number_of_bonds_in_r2scan": {"N": {"2": 1, "3": 41, "4": 2}, "O": {"2": 22}, "Si": {"4": 43, "5": 1}}, "structure_before_relaxing_made_from_the_r2scan_host": {"lattice_angstrom": [[11.337, 0.254, -0.166], [0.25, 10.984, -0.148], [-0.163, -0.148, 10.613]], "positions_angstrom": {"N1": [8.77, 9.13, 2.86], "N2": [8.17, 6.69, 4.06], "N3": [2.21, 6.44, 2.21], "N4": [10.74, 3.15, 1.56], "N5": [10.92, 9.67, 0.27], "N6": [0.51, 2.91, 10.1], "N7": [9.17, 7.46, 9.51], "N8": [11.46, 5.09, 3.51], "N9": [9.17, 4.62, 10.14], "N10": [5.64, 9.97, 2.73], "N11": [2.77, 4.83, 10.33], "N12": [8.68, 7.69, 6.68], "N13": [3.48, 1.18, 2.65], "N14": [6.34, 8.63, 5.38], "N15": [10.79, 10.63, 2.88], "N16": [7.32, 0.22, 6.13], "N17": [9.13, 4.55, 5.44], "N18": [8.39, 0.29, 0.86], "N19": [7.36, 4.24, 8.06], "N20": [2.13, 9.41, 2.17], "N21": [6.39, 2.25, 1.66], "N22": [6.63, 4.73, 0.22], "N23": [3.69, 10.61, 0.24], "N24": [2.83, 3.4, 8.26], "N25": [6.66, 5.74, 5.85], "N26": [4.66, 9.15, 8.93], "N27": [-0.02, 8.02, 7.86], "N28": [7.24, 9.33, 8.19], "N29": [7.6, 2.59, 5.81], "N30": [10.2, 1.32, 5.37], "N31": [10.31, 1.21, 9.96], "N32": [4.44, 4.2, 2.03], "N33": [9.78, 2.94, 7.61], "N34": [3.45, 2.3, 0.21], "N35": [5.73, 0.41, 10.11], "N36": [-0.3, 5.66, 1.09], "N37": [4.19, 8.08, 0.94], "N38": [4.15, 10.43, 4.59], "N39": [1.0, 0.55, 1.45], "N40": [5.65, 1.64, 4.31], "N41": [7.08, 4.03, 3.27], "N42": [8.21, 1.09, 3.54], "N43": [3.41, 0.74, 8.56], "N44": [2.04, 3.66, 2.07], "O45": [8.64, 6.83, 1.38], "O46": [0.62, 1.98, 3.82], "O47": [2.84, 9.79, 6.75], "O48": [6.75, 6.8, 8.35], "O49": [4.02, 7.91, 3.65], "O50": [6.67, 9.06, 0.22], "O51": [5.06, 2.29, 6.97], "O52": [0.52, 1.46, 7.72], "O53": [2.27, 8.54, 9.3], "O54": [2.73, 1.44, 6.12], "O55": [5.36, 10.58, 6.89], "O56": [0.43, 7.13, 10.02], "O57": [11.25, 7.84, 2.88], "O58": [0.29, 3.57, 5.98], "O59": [11.05, 6.5, 5.73], "O60": [10.46, 8.98, 5.14], "O61": [1.41, 10.69, 4.75], "O62": [4.72, 5.31, 7.98], "O63": [9.66, 9.9, 8.8], "O64": [2.25, 6.2, 8.05], "O65": [7.69, 2.3, 9.94], "O66": [6.42, 7.59, 2.35], "Si67": [3.5, 2.73, 1.89], "Si68": [10.39, 7.86, 6.36], "Si69": [8.01, 7.57, 2.63], "Si70": [0.58, 3.35, 2.93], "Si71": [7.11, 1.43, 0.35], "Si72": [10.76, 5.04, 5.11], "Si73": [2.3, 3.22, 9.9], "Si74": [8.93, 10.81, 2.35], "Si75": [6.29, 5.47, 7.53], "Si76": [9.74, 10.73, 10.17], "Si77": [7.59, 3.95, 9.79], "Si78": [2.58, -0.01, 1.77], "Si79": [4.69, 0.44, 3.59], "Si80": [3.08, 7.94, 2.29], "Si81": [6.16, 4.05, 1.64], "Si82": [10.33, 8.99, 3.55], "Si83": [6.17, 1.63, 5.98], "Si84": [8.44, 3.68, 6.85], "Si85": [0.15, 1.75, 0.7], "Si86": [1.32, 7.36, 8.69], "Si87": [10.75, 4.36, 0.34], "Si88": [8.49, 1.17, 5.27], "Si89": [0.49, 6.15, 2.53], "Si90": [9.52, 6.41, 0.11], "Si91": [6.78, 9.85, 6.6], "Si92": [10.94, 2.48, 6.42], "Si93": [6.19, 9.74, 9.46], "Si94": [2.82, 10.85, 5.51], "Si95": [10.83, 2.22, 8.73], "Si96": [7.42, 7.27, 5.51], "Si97": [6.92, 2.29, 3.3], "Si98": [4.01, 0.77, 10.15], "Si99": [7.69, 5.04, 4.53], "Si100": [-0.05, 0.58, 4.32], "Si101": [3.54, 8.89, 10.19], "Si102": [3.5, 2.04, 7.45], "Si103": [8.02, 7.8, 8.29], "Si104": [5.09, 9.05, 4.19], "Si105": [0.59, 9.96, 1.65], "Si106": [10.56, 8.5, 9.36], "Si107": [3.0, 5.06, 1.48], "Si108": [4.04, 10.19, 7.76], "Si109": [3.27, 5.05, 8.63], "Si110": [5.71, 8.76, 1.49], "K111": [2.42, 3.51, 5.56]}}, "gap_in_hse06_ev": 4.71, "gap_in_r2scan_ev": 3.81, "levels": [{"charges": "+1/0", "above_valence_edge_in_hse06_ev": 3.89, "below_conduction_edge_in_hse06_ev": 0.82, "above_valence_edge_in_r2scan_ev": 3.17, "notes_on_hse06": ["Here a carrier lies mainly on the film's atoms beyond the defect's first neighbours at charge 0, in a trap that the film has anyway or that the defect made."]}], "states_in_hse06": [{"charge": "+1", "unpaired_electrons": 0, "lowest_of_the_charges_tried_at_fermi_levels": "below 3.89 eV", "formation_energy_in_r2scan_ev": -3.47, "correction_included_in_hse06_ev": 0.52, "bonds_of_the_added_K": "O at 2.85, N at 2.92, N at 3.04 Å", "unpaired_electrons_tried_in_either_method": [0], "starts": {"HSE06": 1, "r²SCAN": 7}, "largest_force_ev_per_angstrom": 0.023, "relaxed_positions_of_atoms_that_moved_over_0.15_angstrom": {"K111": [3.92, 5.3, 4.84]}}, {"charge": "0", "unpaired_electrons": 1, "carriers": "some trapped elsewhere in the film", "lowest_of_the_charges_tried_at_fermi_levels": "above 3.89 eV", "formation_energy_in_r2scan_ev": -0.29, "bonds_of_the_added_K": "O at 2.86, N at 2.92, N at 3.01 Å", "atoms_with_most_spin": [{"atom": "Si107", "spin": 0.58, "from_the_added_atom_angstrom": 3.5, "bonds": "N at 1.76, N at 1.80, N at 1.83 Å"}], "unpaired_electrons_tried_in_either_method": [1], "starts": {"HSE06": 2, "r²SCAN": 14}, "largest_force_ev_per_angstrom": 0.01, "relaxed_positions_of_atoms_that_moved_over_0.15_angstrom": {"N44": [1.91, 3.51, 2.06], "Si107": [3.5, 5.44, 1.28], "K111": [3.88, 5.27, 4.72]}}]}